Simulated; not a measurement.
{"formula": "LaInGeS4", "space_group": "P2_1", "property": "Seebeck coefficient against doping and temperature", "of": {"carriers": "holes"}, "method": {"name": "Boltzmann equation at a constant relaxation time, on HSE06's bands with spin–orbit coupling, as our own script fitted them to its levels and r²SCAN's", "program": "The DFT code and BoltzTraP2 26.3.1", "known_error": "In our only tests with gaps over 1 eV in r²SCAN, on three oxides and TiCoSb, whose gaps reach 2.2 eV, it fell short of all 14 measured coefficients, typically by a third. Our checks add no k-points between the lines that a note describes, so a value can occasionally be off by several times what they show, above all where many bands cross near an edge, as in a supercell."}, "notes": ["Each mass is that of one parabolic band with as many holes and the same conductivity or Seebeck coefficient.", "The values without an axis are for grains of all orientations side by side. In so low a symmetry the axes are the conductivity's principal ones, which are found anew at each doping and temperature.", "While one sign of carrier conducts, the coefficient depends on how the relaxation time changes with energy, and not on its length. The second set of values has scattering in proportion to the density of states, which in doped crystals missed measurements by more, nearly always falling short, and sometimes had the wrong sign.", "The highest power factor is sought among the dopings of 10¹⁷ to 10²¹ per cm³ that give the coefficient the carriers' own sign, and leave the Fermi level within 0.5 eV of the gap.", "Doping only moves the Fermi level in the static crystal's bands, which is crude at 10²¹ per cm³. Phonon drag and polarons are left out, and whether the crystal can be so doped or so heated isn't calculated.", "The remaining notes are on the crystal's structure and ground state.", "The gap in r²SCAN+rVV10 is typically 20 to 30% too narrow, by our tests."], "caution": "The crystal's structure or ground state is in some doubt; see the notes after the results.", "values": {"net_doping_per_cm3": [1e+18, 1e+19, 1e+20, 1e+21], "seebeck_coefficient_microvolt_per_K": {"300 K": [526, 330, 152, 35], "600 K": [616, 418, 226, 70], "900 K": [666, 467, 272, 99]}, "seebeck_coefficient_with_scattering_by_density_of_states_microvolt_per_K": {"300 K": [468, 273, 107, 8], "600 K": [563, 365, 178, 23], "900 K": [612, 414, 220, 45]}, "seebeck_coefficient_by_axis_microvolt_per_K": {"best conducting": {"300 K": [529, 333, 155, 33], "600 K": [617, 419, 226, 65], "900 K": [662, 464, 268, 91]}, "second": {"300 K": [529, 333, 154, 29], "600 K": [616, 418, 225, 59], "900 K": [661, 463, 266, 84]}, "third": {"300 K": [511, 315, 138, 49], "600 K": [613, 415, 227, 102], "900 K": [684, 486, 294, 141]}}, "conductivity_over_relaxation_time_1e18_per_ohm_m_s": {"300 K": [0.039, 0.39, 3.7, 28], "600 K": [0.035, 0.35, 3.4, 26], "900 K": [0.031, 0.3, 3.0, 23]}, "conductivity_over_relaxation_time_by_axis_1e18_per_ohm_m_s": {"best conducting": {"300 K": [0.066, 0.66, 6.4, 48], "600 K": [0.06, 0.6, 5.9, 45], "900 K": [0.053, 0.52, 5.1, 39]}, "second": {"300 K": [0.03, 0.3, 2.9, 21], "600 K": [0.027, 0.27, 2.6, 19], "900 K": [0.024, 0.24, 2.3, 17]}, "third": {"300 K": [0.021, 0.2, 1.8, 14], "600 K": [0.017, 0.17, 1.6, 14], "900 K": [0.015, 0.15, 1.5, 14]}}, "fermi_level_below_the_valence_band_top_eV": {"300 K": [-0.09, -0.03, 0.05, 0.25], "600 K": [-0.24, -0.12, 0.01, 0.23], "900 K": [-0.42, -0.24, -0.05, 0.21]}, "conductivity_mass_in_electron_masses": {"300 K": [0.73, 0.73, 0.76, 1.0], "600 K": [0.81, 0.81, 0.84, 1.1], "900 K": [0.92, 0.93, 0.95, 1.2]}, "seebeck_mass_in_electron_masses": {"300 K": [1.3, 1.3, 1.3, 1.2], "600 K": [1.3, 1.3, 1.3, 1.2], "900 K": [1.3, 1.3, 1.3, 1.2]}, "highest_power_factor_over_relaxation_time_1e10_W_per_m_K2_s": {"300 K": 8.6, "600 K": 19, "900 K": 29}, "doping_at_that_power_factor_per_cm3": {"300 K": 1e+20, "600 K": 2e+20, "900 K": 4e+20}, "seebeck_coefficient_at_that_power_factor_microvolt_per_K": {"300 K": 139, "600 K": 158, "900 K": 168}, "gap_of_these_bands_eV": 2.16}, "structure": {"cell": {"a": 6.658, "b": 6.712, "c": 8.517, "beta": 107.42}, "sites": [["La", "2a", 0.2355, 0, 0.0554], ["In", "2a", 0.2801, 0.0933, 0.5676], ["Ge", "2a", 0.2111, 0.5316, 0.8064], ["S", "2a", 0.0244, 0.2744, 0.2364], ["S", "2a", 0.0147, 0.2599, 0.7778], ["S", "2a", 0.4046, 0.5675, 0.0688], ["S", "2a", 0.4103, 0.5181, 0.6423]], "relaxed_in": "r²SCAN+rVV10", "starting_structure": "a calculated one from the Open Quantum Materials Database"}, "ground_state": {"method": "r²SCAN+rVV10", "program": "dft", "energy_above_hull_meV_per_atom": 126, "magnetic_order": "none"}, "notes_on_the_results": {"notes": ["The bands are r²SCAN's, corrected by a fit to HSE06's own levels at 48 k-points. Near the edges the fit misses a point that is left out of it by about 6 meV, on average.", "The bands have a gap of 2.16 eV, against a gap of 1.73 eV in r²SCAN with spin–orbit coupling. HSE06 places f bands only roughly, so these results would be unreliable if the narrow f bands of La lay near a band edge, which this calculation doesn't tell.", "Within 0.3 eV of their top, the valence bands have maxima at a point near k = (0, 0.33, 0.5) (2 valleys). Here k is in the reciprocal axes of the conventional cell. Valleys with a barrier of under 15 meV between them count as one. Where two bands cross, the interpolation can make the crossing look like a valley.", "The sums count the calculated bands' states within 1.2 eV of the band edges, with BoltzTraP2's limit on the Fermi function's argument (fd._FD_XMAX) set to 60. For the second set, our script finds the mean squared velocity at each energy in bins of 0.005 meV, on up to eight randomly shifted k-meshes.", "BoltzTraP2 interpolated the bands from 3,794 k-points that symmetry leaves distinct, and misses further points near the edges by about 1 meV. The crystal's lattice planes lie up to 8.1 Å apart, so each k-point near a band edge was put on a line of 16 across the zone, at right angles to those planes. As a check, the sums were repeated with lines of half as many, and with a Fourier series that is smoother from one line to the next, each time with other random shifts. That changes the given tables of Seebeck coefficients and conductivities by 3% or less, with a coefficient's size taken as at least 86 μV/K and at most 500.", "The remaining notes are on the crystal's structure and ground state.", "The crystal's relaxation moved far from the starting structure."]}, "run_times": {"this_property": ["r²SCAN single point (14 atoms, 24 k-points): 12 s on 4 vCPUs (AMD EPYC).", "r²SCAN single point (14 atoms, 120 k-points): 12 s on 16 vCPUs (AMD EPYC).", "r²SCAN single point with band energies, 2 runs (14 atoms, 24 k-points): 17 s (bands at 74 k-points) and 19 s (bands at 85 k-points) on 16 vCPUs (AMD EPYC).", "r²SCAN+SOC single point with band energies, 9 runs (14 atoms, 24 k-points): from 20 s (bands at 5 k-points) to 2.1 min (bands at 97 k-points) on 16 vCPUs (Intel Xeon), summing to 9.4 min.", "Gaussian-process model of a hybrid's correction to the bands, 4 runs: 2 to 4 s each on 4 vCPUs (AMD EPYC), summing to 12 s.", "HSE06+SOC single point with band energies, 3 runs (14 atoms, 12 k-points, light settings): from 5.1 min (bands at 12 k-points) to 11 min (bands at 18 k-points) on 16 vCPUs (Intel Xeon), summing to 21 min.", "r²SCAN+SOC single point with band energies, 33 runs (14 atoms, 24 k-points): from 95 s to 13 min (both of those: bands at 104 k-points) on 16 vCPUs (Intel Xeon), summing to 2.4 h.", "BoltzTraP2, band interpolation and Boltzmann transport (14 atoms, 14 bands, 3,794 irreducible k-points): 3.2 min on 16 vCPUs (Intel Xeon).", "BoltzTraP2, band interpolation and Boltzmann transport, 2 runs (14 atoms, 14 bands): 1.8 min (1,906 irreducible k-points) and 2.3 min (3,794 irreducible k-points) on 4 vCPUs (AMD EPYC).", "BoltzTraP2, band interpolation and search for valleys (14 atoms, 14 bands, 357 irreducible k-points): 21 s on 4 vCPUs (AMD EPYC).", "Together these used 48 vCPU-hours."]}}